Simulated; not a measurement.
{"formula": "Mn3Rh4Sb", "space_group": "I4/mmm", "property": "optical response and colour of a metal", "method": {"name": "r²SCAN", "program": "dft", "known_error": "In our tests on 21 metals, its reflectance near 633 nm missed the measured one by 4 percentage points in the median, but by 19 to 28 in copper, TiN and AuAl₂, and in an earlier test by 38 in VN."}, "notes": ["The spectrum is that of independent particles, without local fields or spin–orbit coupling. The free electrons' damping isn't calculated, but taken as 0.1 eV. The transitions between bands are smeared by 0.1 eV, and their lifetimes, which would smooth peaks and dips, are left out.", "A reflectance is a flat surface's at normal incidence, and the colour is that of its mirror reflection in daylight. They and ε are means over polarisations. The film is free-standing and has that mean ε, and the sunlight is AM1.5G. The sphere is far smaller than the wavelength, and a value for a range is a mean over photon energy. The dip is the lowest clear local minimum from 390 to 750 nm, and its place is only rough.", "These are the figures of the magnetic order that is given, and can change much with that order. The plasma energy and colour can be far off if the moments are false.", "The lowest plasmon is taken as the first energy at which ε₁ rises through zero with an ε₂ under 2, or under 5 if that zero is sharp. The strongest peak of energy loss can lie far higher. Over 8 eV ε₁ often grazes zero, so the plasmon can be many eV wide, and another zero could have counted. Its energy hasn't been tested against measurement.", "The remaining notes are on the crystal's structure and ground state.", "r²SCAN can give a metal moments that are too large, or that the real one lacks, and can choose the wrong order.", "r²SCAN's large moments on Mn made several metals' volumes over 5% too large in our tests."], "structure": {"cell": {"a": 4.372, "c": 12.288}, "sites": [["Mn", "2a", 0, 0, 0], ["Mn", "4e", 0, 0, 0.2478], ["Rh", "8g", 0, 0.5, 0.1258], ["Sb", "2b", 0, 0, 0.5]], "relaxed_in": "r²SCAN", "starting_structure": "a guess, made by putting other elements into another crystal's structure, and relaxing or resizing it with learned potentials"}, "values": {"unscreened_plasma_energy_of_free_electrons_eV": 3.44, "least_unscreened_plasma_energy_over_polarisations_eV": 3.3, "polarisation_of_plasmon_and_onset": "none, as they are those of the mean ε", "lowest_plasmon_eV": 18.16, "interband_onset_eV": null, "reflectance_percent": {"450 nm": 44, "550 nm": 52, "633 nm": 51, "650 nm": 51}, "permittivity_at_633_nm": {"ε1": 3.2, "ε2": 20}, "dip_in_reflectance": {"wavelength_nm": 410, "reflectance_percent": 40}, "interband_ε2": {"0.5 eV": 30, "0.75 eV": 40, "1 eV": 34, "1.25 eV": 28, "1.5 eV": 24, "2 eV": 20, "3 eV": 11, "5 eV": 10}, "colour_CIELAB": {"L*": 76, "a*": -2, "b*": 7, "C*": 7}, "sunlight_absorbed_by_an_opaque_piece_percent": 47, "daylight_through_a_10_nm_film_percent": 25, "width_of_hyperbolic_range_eV": 0.0, "absorption_of_a_small_sphere_in_water_um2_per_um3": {"400 to 700 nm": 15, "700 to 1350 nm": 5.2}, "mean_interband_ε2_from_800_to_2500_nm": 32}, "ground_state": {"method": "r²SCAN", "program": "dft", "energy_above_hull_meV_per_atom": 0, "magnetic_order": "ferromagnetic"}, "notes_on_the_results": {"notes": ["The free electrons' plasma energy is 3.44 eV (3.5 across c and 3.3 along c). The mean ε₁ first rises through zero at 0.56 eV, but with an ε₂ of 38 that is too damped to count as a plasmon. The lowest zero that is sharp, or has little loss, is the plasmon at 18.16 eV.", "Up to 8 eV, the mean ε₂ of the transitions between bands has local peaks of 39 at 0.8 eV and 14 at 3.8 eV. It is already over 1 at 0.3 eV, the lowest energy that is looked at, so no onset is given. A clear window, in which it stays under 1 just above the plasmon, is looked for only where the plasmon lies under 5 eV.", "The absorption of a small sphere of it in water has no strong, clear peak between 0.5 and 5 eV, but rises to 50 μm² per μm³ by 5 eV. The sphere's plasmon needs ε₁ near −3.5 and a small ε₂.", "From 7.41 eV to 7.91 eV, ε₁ is negative for one polarisation and positive for another, and that is the widest of several such stretches. But to count as hyperbolic it has to be larger in size than ε₂ in both, and no such range is 0.05 eV wide. Within that stretch it comes nearest at 7.51 eV, where ε is −0.53 + 4.7i across c and 0.46 + 4.0i along c."]}, "run_times": {"this_property": ["r²SCAN single point with independent-particle optics (8 atoms, 800 k-points, 400-point k-mesh for the optics, 146 bands, k·p interpolation between the k-points, spin-polarised): 3.3 min on 4 vCPUs (AMD EPYC)."]}}